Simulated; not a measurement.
{"material": "amorphous Ga₅₀Sn₂₃Zn₁₈Zr₉ oxide", "family": "amorphous oxide semiconductors", "design": {"base": "Ga", "second": "Zn", "second_percent": 18, "third": "Sn", "third_percent": 23, "fourth": "Zr", "fourth_percent": 9}, "nominal_atomic_percent": {"Ga": 19.46, "O": 61.09, "Sn": 8.95, "Zn": 7.0, "Zr": 3.5}, "method": "One cell of this glass, which learned potentials quenched from the melt and DFT then relaxed. One cell's values scatter about the glass's. Springs kept the hot anions from pairing. So fast a quench leaves more disorder than a real glass has, and the composition may really crystallise or unmix. VASP then calculated the cells in r²SCAN+rVV10 at one k-point, without spin. A cell counts as relaxed if no force is over 0.15 eV/Å. A learned potential proposes how the ions follow a strain or a field, and directions in which it slides are pinned. That can leave one cell's modulus a fifth too high. The moduli are Voigt's averages, an upper bound. Neighbours are counted within 1.32 times the cation's usual distance to its three nearest anions, and their means are over the cations. The mean bond length averages each kind of bond's median. The formation energy is from the elements' crystals and molecules, whose runs had their own cutoff and k-meshes, with no correction. The electrons' responses are plain r²SCAN's. ε∞ is from our DFT code, by perturbation theory on a 3×3×3 mesh, with the cells as VASP had relaxed them. The ions' part of κ is VASP's, with Born charges from a finite field at one k-point. The spectrum is VASP's, of independent electrons on a 3×3×3 mesh, with the empty bands raised by HSE06's shift. Tauc's line is fitted where α is 30,000 to 200,000 per cm, and no gap is given where it ends well below the cells' lowest transitions. The index is at 633 nm, from our DFT code's ε∞, with that spectrum's dispersion.", "check_against_measurements": {"summary": "Against measurements on dense films and bulk glasses of oxides and oxynitrides, this method's mean error, and its root-mean-square error in a change, were: density 1% low and 5% (45 cases); Young's modulus 18% low and 21% (29 cases); index 1% high and 3% (34 cases); dielectric constant κ 3% low and 37% (76 cases); Tauc gap 13% low and 23% (31 cases, and 1 with no value). Over amorphous materials of all sorts, they were 1% high and 2% for 50 bond lengths, and 1% high and 13% for 53 coordination numbers. No formation energy or thermal conductivity was compared. Those cases had ε∞ from VASP's finite field at one k-point, so the index and κ with our DFT code's ε∞ haven't been compared with measurements.", "properties": {"density": {"bar": "met", "least_change_taken_as_resolved": "12%"}, "Young's modulus": {"bar": "missed, with an error in a change of 21% (23% among films), against a bar of 11% and 64% for predicting no change", "least_change_taken_as_resolved": "26%"}, "refractive index": {"bar": "missed, with an error in a change of 4.1% among films, against a bar of 3.5% and 19% for predicting no change", "least_change_taken_as_resolved": "7%"}, "dielectric constant κ": {"bar": "missed, with an error in a change of 37% (45% among films), against a bar of 15% and 90% for predicting no change", "least_change_taken_as_resolved": "57%"}, "mean bond length": {"bar": "missed, with an error in a change of 2.7% among films, against a bar of 2% and 22% for predicting no change", "least_change_taken_as_resolved": "4%"}, "mean coordination number": {"bar": "missed, with an error in a change of 13% (15% among films), against a bar of 10% and 69% for predicting no change", "least_change_taken_as_resolved": "17%"}}}, "atoms_in_the_cell": {"Ga": 20, "O": 63, "Sn": 9, "Zn": 7, "Zr": 4}, "density_g_per_cm3": 5.847, "youngs_modulus_gpa": 121.495, "mean_coordination": 5.2, "mean_bond_length_angstrom": 1.994, "formation_energy_ev_per_atom": -2.078, "static_dielectric_constant": 15.755, "refractive_index": 2.042, "bulk_modulus_gpa": 100.371, "shear_modulus_gpa": 46.792, "electronic_dielectric_constant": 4.03, "hse06_gap_between_levels_at_gamma_ev": 3.131, "failures": [], "structure_from_the_learned_potential": {"cubic_cell_side_angstrom": 10.701, "positions_angstrom": {"Ga": [[8.7, 6.541, 6.739], [10.587, 6.427, 4.052], [2.754, 4.761, 3.181], [5.887, 10.517, 2.232], [3.056, 6.594, 7.782], [10.164, 8.111, 9.233], [9.603, 7.88, 1.466], [1.253, 6.235, 0.865], [4.08, 7.432, 2.061], [4.819, 6.581, 5.191], [6.146, 9.104, 7.128], [4.229, 8.963, 9.692], [6.543, 7.833, 0.995], [4.773, 10.529, 5.077], [8.585, 3.858, 5.366], [2.028, 0.881, 9.475], [9.829, 0.29, 0.432], [8.164, 5.804, 9.798], [2.378, 8.32, 4.067], [3.479, 3.074, 5.698]], "O": [[9.086, 9.419, 9.924], [5.618, 8.509, 2.596], [9.639, 1.048, 7.214], [2.991, 5.767, 1.534], [6.324, 10.454, 4.056], [9.101, 5.214, 4.166], [6.376, 5.757, 9.408], [2.15, 3.048, 2.568], [2.515, 7.767, 6.012], [10.576, 6.366, 2.109], [8.603, 1.226, 9.953], [2.961, 8.341, 8.482], [2.12, 3.457, 6.998], [5.93, 8.827, 8.93], [9.683, 9.689, 1.779], [0.914, 4.631, 0.015], [9.858, 1.959, 1.454], [2.567, 8.449, 2.101], [0.45, 7.702, 0.015], [4.785, 3.037, 6.979], [8.191, 7.095, 0.415], [4.208, 0.681, 1.935], [8.797, 9.794, 4.577], [0.502, 2.473, 8.791], [6.494, 6.459, 4.441], [9.989, 3.539, 6.638], [4.958, 10.609, 6.875], [2.091, 0.502, 7.666], [0.519, 10.466, 5.705], [7.28, 2.735, 7.615], [5.446, 3.481, 9.724], [5.381, 8.459, 5.543], [9.084, 6.779, 8.539], [8.967, 4.168, 9.648], [1.4, 5.777, 7.998], [6.009, 6.031, 1.675], [7.857, 8.151, 6.33], [0.796, 10.699, 10.434], [3.086, 10.044, 4.5], [1.835, 2.115, 4.949], [4.602, 5.942, 6.902], [5.808, 0.899, 9.53], [9.463, 2.477, 4.21], [10.681, 8.912, 7.673], [4.702, 7.597, 0.234], [8.331, 4.244, 1.614], [3.506, 5.348, 9.33], [4.07, 4.34, 4.426], [6.726, 9.701, 0.727], [4.726, 3.529, 1.477], [3.601, 6.846, 3.826], [6.644, 1.541, 1.871], [7.615, 5.048, 6.629], [1.186, 5.0, 4.245], [2.916, 2.447, 9.925], [0.567, 8.17, 3.98], [7.545, 10.348, 7.524], [3.437, 10.512, 10.293], [4.359, 1.695, 4.518], [7.067, 3.593, 3.935], [10.304, 6.574, 5.935], [1.187, 0.258, 2.601], [8.242, 7.53, 2.88]], "Sn": [[9.08, 2.561, 8.465], [1.894, 4.053, 9.03], [2.737, 1.161, 3.32], [7.529, 5.532, 2.967], [8.249, 2.445, 2.571], [9.281, 9.896, 6.495], [7.135, 8.509, 4.287], [1.819, 9.348, 6.924], [7.348, 10.323, 9.588]], "Zn": [[10.008, 3.73, 0.573], [0.717, 5.026, 6.341], [1.862, 9.84, 1.079], [5.284, 3.045, 3.315], [5.79, 1.447, 7.623], [10.518, 9.96, 3.593], [0.486, 3.105, 3.596]], "Zr": [[4.886, 5.098, 0.143], [4.684, 1.871, 0.164], [5.975, 4.393, 7.84], [0.738, 1.787, 6.63]]}}, "structure_relaxed_by_dft": {"cubic_cell_side_angstrom": 10.683, "positions_angstrom": {"Ga": [[8.684, 6.525, 6.734], [10.55, 6.407, 4.039], [2.764, 4.757, 3.169], [5.871, 10.493, 2.23], [3.036, 6.601, 7.76], [10.176, 8.105, 9.21], [9.603, 7.874, 1.481], [1.272, 6.241, 0.863], [4.093, 7.412, 2.055], [4.807, 6.526, 5.171], [6.132, 9.066, 7.11], [4.228, 8.97, 9.668], [6.529, 7.822, 0.951], [4.75, 10.501, 5.077], [8.532, 3.817, 5.385], [1.992, 0.919, 9.439], [9.82, 0.296, 0.433], [8.161, 5.791, 9.787], [2.358, 8.294, 4.041], [3.472, 3.071, 5.696]], "O": [[9.073, 9.404, 9.889], [5.637, 8.489, 2.59], [9.635, 1.034, 7.238], [3.012, 5.753, 1.513], [6.31, 10.436, 4.061], [9.095, 5.155, 4.163], [6.369, 5.755, 9.404], [2.144, 3.048, 2.552], [2.485, 7.722, 5.997], [10.562, 6.323, 2.097], [8.582, 1.236, 9.946], [2.958, 8.358, 8.449], [2.099, 3.477, 6.985], [5.937, 8.793, 8.918], [9.613, 9.693, 1.787], [0.926, 4.631, 0.021], [9.86, 1.964, 1.462], [2.576, 8.436, 2.088], [0.465, 7.712, 0.031], [4.759, 3.021, 6.994], [8.19, 7.078, 0.433], [4.19, 0.676, 1.939], [8.77, 9.783, 4.579], [0.517, 2.46, 8.787], [6.491, 6.434, 4.431], [9.962, 3.536, 6.648], [4.923, 10.568, 6.882], [2.095, 0.523, 7.626], [0.505, 10.472, 5.674], [7.273, 2.734, 7.57], [5.447, 3.472, 9.716], [5.352, 8.425, 5.518], [9.082, 6.771, 8.53], [8.975, 4.158, 9.643], [1.373, 5.791, 8.008], [5.997, 6.022, 1.679], [7.83, 8.136, 6.328], [0.79, 10.666, 10.395], [3.046, 10.019, 4.525], [1.826, 2.128, 4.935], [4.595, 5.922, 6.897], [5.806, 0.896, 9.506], [9.452, 2.43, 4.23], [0.007, 8.905, 7.644], [4.692, 7.587, 0.223], [8.306, 4.213, 1.62], [3.518, 5.341, 9.294], [4.084, 4.349, 4.433], [6.706, 9.694, 0.709], [4.725, 3.52, 1.483], [3.587, 6.82, 3.809], [6.631, 1.536, 1.88], [7.577, 5.049, 6.63], [1.192, 4.995, 4.241], [2.924, 2.466, 9.902], [0.543, 8.157, 3.939], [7.521, 10.342, 7.498], [3.427, 10.52, 10.275], [4.343, 1.685, 4.517], [7.055, 3.562, 3.951], [10.284, 6.575, 5.916], [1.19, 0.242, 2.572], [8.284, 7.491, 2.929]], "Sn": [[9.056, 2.56, 8.459], [1.889, 4.062, 9.02], [2.713, 1.169, 3.311], [7.526, 5.513, 2.965], [8.245, 2.414, 2.585], [9.265, 9.884, 6.491], [7.122, 8.485, 4.279], [1.839, 9.357, 6.868], [7.343, 10.309, 9.56]], "Zn": [[10.005, 3.741, 0.596], [0.727, 5.035, 6.332], [1.911, 9.842, 1.049], [5.283, 3.013, 3.311], [5.782, 1.436, 7.593], [10.488, 9.972, 3.585], [0.473, 3.129, 3.597]], "Zr": [[4.875, 5.089, 0.151], [4.678, 1.866, 0.154], [5.942, 4.401, 7.834], [0.72, 1.804, 6.61]]}}, "run_times": ["melt and quench on the learned potential PET-MAD-S 1.6, 6 runs (98 to 103 atoms): 4,525 to 9,113 s each on 4 vCPUs (AMD EPYC, Intel Xeon).", "r²SCAN response to a field in our DFT code, 4 runs (100 to 103 atoms): 28 to 30 s each on one H100."]}